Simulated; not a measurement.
{"formula": "GaTi3N2", "space_group": "P6_3/mmc", "property": "dilute substitutional solute", "of": {"solute": "Al"}, "method": {"name": "r²SCAN supercell, relaxed in a fixed cell and corrected for its strain", "program": "dft", "known_error": "In pure non-magnetic metals, plain r²SCAN missed 22 measured heats of solution by 0.13 eV on average and up to 0.5, 32 changes of volume by 0.6 Å³ and up to 3.8, with transition metals' the worst, and 18 bindings with a vacancy by 0.07 eV and up to 0.2, and all three heats at saturation were 0.3 to 0.7 eV too high; no compound was checked."}, "notes": ["One atom of Al took the place of one of Ga or Ti or N in a supercell of 108 atoms that repeats every 9.0 Å, and the atoms were relaxed in the fixed cell. Each of four unlike sites was calculated.", "An element's sites are numbered in the order in which the structure lists them."], "structure": {"cell": {"a": 2.998, "c": 18.118}, "sites": [["Ga", "2b", 0, 0, 0.25], ["Ti", "2a", 0, 0, 0], ["Ti", "4f", "1/3", "2/3", 0.1308], ["N", "4f", "1/3", "2/3", 0.5687]], "relaxed_in": "r²SCAN", "starting_structure": "a calculated one from the Open Quantum Materials Database"}, "values": {"replaces": "Ga", "heat_of_solution_from_its_element_eV": -0.62, "chemical_potential_of_the_replaced_atom_for_that_heat_from_its_element_eV": -0.75, "heat_of_solution_at_saturation_eV": 0.03, "change_of_volume_Å3_per_solute_atom": 0.3}, "ground_state": {"method": "r²SCAN", "program": "dft", "energy_above_hull_meV_per_atom": 21, "magnetic_order": "none"}, "notes_on_the_results": {"notes": ["Its heat of solution on Ga is −0.62 eV, counted from fcc Al (space group Fm-3m), so dissolving it gives off heat. By these energies the host lies above a mixture of other phases, and so can't grow in equilibrium. The conditions that those would set stand in for its growth, and of them the one that favours the solute most is taken, with a chemical potential, counted from the element at 0 K, of −0.75 eV for Ga, in equilibrium with solid Ti₂GaN from the Materials Project, solid GaTi₄N₃ (structure by analogy) and solid Ti₆N₅ from Alexandria. The heat would be 0.65 eV on Ti2, 1.03 eV on Ti1 and 4.64 eV on N, in the growth that favours each. So those differences needn't be site preferences. The Al prefers the site of Ga to that of Ti2 by 1.90 eV where the host is grown poorest in Ga or N, and the site of Ga to that of Ti2 by 0.64 eV where it is poorest in Ti. At saturation the heat on Ga is 0.03 eV, with chemical potentials, counted from the elements at 0 K, of −0.65 eV for Al and −0.75 eV for Ga, in equilibrium with solid GaTi₄N₃ (structure by analogy) and solid AlTi₄N₃ from the Materials Project. That heat depends on how stable solid GaTi₄N₃ really is, for which only a predicted structure was used. With little or no cost even then, it may dissolve far beyond the dilute limit, or form a compound that isn't listed. The host lies 21 meV per atom above its competing phases of other formulas, and is taken as level with them for the chemical potentials, which is a convention: setting them by the host and some of those phases could move a heat by many times that much.", "With the Al on Ga, relaxing moves the nearest atoms: 6 Ti by 0.01 Å outwards; 6 Ga by 0.03 Å inwards. The Al stays on the site, and as nearest neighbours has 6 Ti at 2.78 Å and 6 Ga at 2.97 Å. By the cell's stress and the host's bulk modulus, each atom of Al would swell the crystal by 0.3 Å³, or 2% of a mean atom's volume. This state has no moments, and no run started with one on the solute.", "On Ti2 the Al would change the volume by −1.5 Å³, and has 3 N at 2.02 Å. On Ti1 it would change the volume by −2.5 Å³, and has 6 N at 2.05 Å. On N it would change the volume by +14.9 Å³, and has 6 Ti at 2.25 to 2.44 Å.", "No site between the atoms was calculated. Each cell was relaxed again after the Al had been pushed 0.3 Å off its place, so that no symmetry could hold it. That gained no more than 0.02 eV. A lower form may still have been missed. Zero-point motion and the entropy of vibrations are left out."]}, "run_times": {"this_property": ["Choice of a supercell: 2 s on 16 vCPUs (AMD EPYC).", "r²SCAN single point, 3 runs (12 atoms, 1,764 k-points): 14 to 35 s each on 4 vCPUs, summing to 65 s.", "r²SCAN single point, 8 runs (108 atoms): from 63 s (18 k-points, spin-polarised) to 13 min (196 k-points) on 16 vCPUs, summing to 34 min.", "r²SCAN relaxation in a fixed cell, 12 runs (108 atoms, 18 k-points): from 42 s (4 steps) to 6.8 min (5 steps) on 16 vCPUs, summing to 30 min.", "Together these used 17 vCPU-hours.", "Its runs, timed or not, include those on the perfect crystal, but not any shared ones behind its elements' energies and its competing phases."]}}